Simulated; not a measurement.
{"formula": "Bi8Se9", "space_group": "R-3m", "property": "lattice thermal conductivity", "of": {"temperature_K": 600}, "method": {"name": "the phonons' Boltzmann equation with three-phonon, four-phonon and isotope scattering but none by electrons, and wave-like tunnelling between branches, on forces from r²SCAN+rVV10", "program": "The DFT code, phono3py 4.13 and FourPhonon 1.3, with our own scripts for the force constants", "known_error": "In our tests near 300 K, some in PBEsol, crystals that were too anharmonic for this method or had imaginary modes came out at 0.3 to 4 times the measured value."}, "notes": ["An element's sites are numbered in the order in which the structure lists them.", "The supercells' electrons are smeared by 0.2 eV, which weakens any anomaly that comes from the Fermi surface.", "Wavevectors q are in the reciprocal axes of the conventional cell.", "The vibrations are calculated without spin–orbit coupling, which can shift them with such heavy atoms."], "caution": "Some of these results are doubtful; see the notes after them.", "values": {"conductivity_W_per_m_K": null}, "structure": {"cell": {"a": 4.19, "c": 99.802}, "sites": [["Bi", "6c", 0, 0, 0.1154], ["Bi", "6c", 0, 0, 0.1755], ["Bi", "6c", 0, 0, 0.3525], ["Bi", "6c", 0, 0, 0.4106], ["Se", "3a", 0, 0, 0], ["Se", "6c", 0, 0, 0.0621], ["Se", "6c", 0, 0, 0.2367], ["Se", "6c", 0, 0, 0.2989], ["Se", "6c", 0, 0, 0.4643]], "relaxed_in": "r²SCAN+rVV10", "starting_structure": "a calculated one from the Materials Project"}, "ground_state": {"method": "r²SCAN+rVV10", "program": "dft", "energy_above_hull_meV_per_atom": 4, "magnetic_order": "none"}, "notes_on_the_results": {"notes": ["The conductivity isn't settled, since at 600 K the calculated widths of its phonons are on average 8.1% of their frequencies, and we trust this perturbation theory only up to 8%. The fitted force constants give no imaginary phonon.", "Much of the heat would pass by tunnelling between modes, which this method overestimates in a crystal of weakly bound layers, chains or molecules. The solution itself came to 0.83 W/(m K), as a mean over directions. That and the figures below may be far off, and count as no values. In our tests, crystals that were too anharmonic mostly came out at 0.4 to 0.9 times their measured conductivities, but CuI at 4 times. The force constants were fitted to the forces in 82 randomly displaced supercells, without the long-range forces of Born charges, which need a gap.", "By direction, the solution came to 1.05 W/(m K) in the plane of a and b, and 0.37 along c. The lowest isn't settled, since much of it is tunnelling between modes, which this method overestimates across weakly bound layers or chains.", "In r²SCAN+rVV10 the crystal has no gap, or one of under 0.1 eV. Heat that electrons carry, which is most of a good metal's, is left out, and so is their scattering of phonons. In our test, InAs, InSb and black phosphorus, whose calculated gaps are under 0.1 eV, came within 13% of their measured conductivities. Cu, TiC and θ-TaN came within 15% of the lattice's part in published calculations that have that scattering, but W was 4 times as high. Al was about 2 to 3.5 times as high as published even without it. TiN, HfN, TaC and NbC, which were checked for their high values, were 4 to 9 times as high as published lattice parts.", "The heat capacity is 1.38 MJ/(m³ K). In displacements as large as classical thermal motion's, the cubic forces are 29% of the harmonic ones. The strongest bonds set that figure, which says little of a loosely held atom. Over all the modes, most of which carry little heat, the phonons' widths are on average 8.1% of their frequencies. Four-phonon collisions make 17% of the scattering of those that carry the heat.", "Half of the heat is carried by phonons below 34 cm⁻¹, and nine tenths below 98, in a spectrum that reaches 177. Half is carried by free paths of over 8.4 nm, in modes that hold 2.7% of the heat capacity. Half is carried by phonons that are faster than 1.3 km/s, and half by those that live longer than 6.5 ps. These medians follow whichever modes still carry the heat, so more scattering can raise them.", "By frequency, in steps of 20 cm⁻¹ from zero, the shares of the heat are 18, 55, 10, 5, 3 and 5%, with 5% above 120. By branch, counted from the lowest at each wavevector, the first 6 carry 6, 14, 15, 9, 5 and 5%, and the other 45 together 46%.", "These are the 8 modes with the largest shares of the heat on this mesh of 441 wavevectors, each with its number of equivalent wavevectors, its frequency, speed and lifetime, and their joint share: branch 3 at q = (0, 0, 1/3), ×2, 2 cm⁻¹, 2.1 km/s, 850 ps, 2.7%; branch 3 at q = (0, 1/7, 1/3), ×6, 20 cm⁻¹, 1.4 km/s, 11 ps, 1.2%; branch 3 at q = (1/7, 0, 0), ×6, 21 cm⁻¹, 1.6 km/s, 8.9 ps, 1.1%; branch 3 at q = (1/7, 0, 1/3), ×6, 21 cm⁻¹, 1.6 km/s, 7.5 ps, 0.9%; branch 12 at q = (1/7, 0, 0), ×6, 40 cm⁻¹, 2.0 km/s, 4.2 ps, 0.9%; branch 2 at q = (0, 1/7, 4/3), ×6, 19 cm⁻¹, 1.3 km/s, 13 ps, 0.9%; branch 4 at q = (1/7, 0, 0), ×6, 22 cm⁻¹, 1.5 km/s, 7.9 ps, 0.9%; branch 2 at q = (0, 1/7, 1), ×6, 19 cm⁻¹, 1.3 km/s, 12 ps, 0.9%. The modes nearest Γ also stand for the longer waves that the mesh misses, so their shares, and those of the lowest frequencies, depend on the mesh. The four-phonon rates are sampled at random, so the lifetime and share of a mode that is scattered mostly that way can be far off.", "It would be 20% higher without four-phonon scattering, the same with one isotope of each element, and 3% lower by relaxation times, which treat every collision as resisting the flow. Tunnelling between modes gives 28% of it, or 0.23 W/(m K), which is left out of the shares of the heat above. Our own correction for the longest sound waves, which phono3py's mesh samples poorly, has taken 25% off the conductivity. In grains of 100 nm, whose walls scatter every phonon, it is 0.78 W/(m K), or 94% as much. Of the heat in those grains, tunnelling aside, half is carried below 36 cm⁻¹ and nine tenths below 101, and the lowest three branches carry 34%. Tunnelling isn't calculated again for the mean values without four-phonon scattering, with one isotope of each element and in grains, but is held at 0.23 W/(m K).", "By the fitted force constants, the lowest optical mode at Γ is 13 cm⁻¹, moving the atoms mostly perpendicular to c, with 70% of its kinetic energy on Bi (36% on Bi4 and 34% on Bi1) and 30% on Se (11% on Se2); and the lowest mode of the waves that double the cell, at q = (0, 0, 3/2), is 8 cm⁻¹, moving the atoms mostly perpendicular to c, with 76% of its kinetic energy on Bi (31% on Bi2 and 24% on Bi1) and 24% on Se. Under 40 cm⁻¹ the fit can be off by tens of cm⁻¹, and can hide a weak instability.", "At 600 K its phonons are strongly damped. Heat then also shifts their frequencies, which is left out, and can change the value by a third or more.", "A separate calculation of its harmonic spectrum, by frozen waves, found no imaginary mode at its own wavevectors.", "The remaining notes are on the crystal's structure and ground state.", "The ground state's bands, in r²SCAN+rVV10, touch or overlap only slightly, and that functional can close a real gap.", "Spin–orbit coupling takes the ground state's density of states at the Fermi level from 0.04 to 0.09 per eV per atom."]}, "run_times": {"this_property": ["Drawing of randomly displaced supercells: 1 s on 4 vCPUs (AMD EPYC).", "r²SCAN+rVV10 single point, 86 runs: from 33 s (51 atoms, 16 k-points) to 2.8 min (85 atoms, 12 k-points) on 16 vCPUs (AMD EPYC), summing to 2.0 h.", "phono3py and FourPhonon, phonon Boltzmann transport with three-phonon scattering and randomly sampled four-phonon processes, after a fit of force constants to given forces (17 atoms, 441 three-phonon q-points): 5.4 min on 16 vCPUs (Intel Xeon).", "Together these used 33 vCPU-hours."]}}